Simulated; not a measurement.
{"formula": "ZnPtSbO6", "space_group": "P-31c", "property": "band gap", "method": {"name": "HSE06, without phonons or spin–orbit coupling", "program": "dft", "known_error": "In our tests HSE06 and r²SCAN disagreed on which magnets are half-metals, as on Co₂MnSi and Co₂FeSi, and we have no test of one spin's gap against measurement."}, "notes": ["HSE06 exaggerates a metal's splitting of the spins, and can make a half-metal of one that really has no such gap, or no moments.", "The calculation keeps the crystal's symmetry, so it could miss a gap that needs orbitals or charges to order, or atoms to pair.", "Spin–orbit coupling, which is left out, can open a gap in a partly filled 4d or 5d shell.", "The remaining notes are on the crystal's structure and ground state.", "Without a U, r²SCAN can turn an insulating oxide or halide with moments into a metal.", "r²SCAN can give a metal moments that are too large, or that the real one lacks, and can choose the wrong order."], "caution": "The crystal's structure or ground state is in some doubt; see the notes after the results.", "values": {"band_gap_eV": 0.0, "gap_of_one_spin_eV": 4.13, "sizes_of_the_largest_moments_within_atomic_spheres_μB": {"Pt": 0.26, "O": 0.11}}, "structure": {"cell": {"a": 5.179, "c": 8.751}, "sites": [["Zn", "2b", 0, 0, 0], ["Pt", "2c", "1/3", "2/3", 0.25], ["Sb", "2d", "2/3", "1/3", 0.25], ["O", "12i", 0.0022, 0.3493, 0.1299]], "relaxed_in": "r²SCAN", "starting_structure": "a calculated one from the Alexandria database"}, "ground_state": {"method": "r²SCAN", "program": "dft", "energy_above_hull_meV_per_atom": 104, "band_gap_eV": 0.0, "band_gap_with_spin_orbit_eV": 0.0, "magnetic_order": "ferromagnetic"}, "notes_on_the_results": {"notes": ["It is a half-metal in HSE06: the majority spin has a gap of 4.13 eV, with the Fermi level about 0.5 eV above the gap's lower edge.", "In r²SCAN it is a half-metal too.", "The remaining notes are on the crystal's structure and ground state.", "The Pt ions lie on a symmetry axis and, by a rough count from the net moment, may have their d level partly filled. Uniform strains that split it led to no clearly lower state, but no run started from a Jahn–Teller distortion that alternates from ion to ion. So r²SCAN could have missed a gap that needs such a distortion, or an order of the orbitals or charges.", "Spin–orbit coupling takes the ground state's density of states at the Fermi level from 0.34 to 0.55 per eV per atom. So large a change may come from a sharp peak, and is then unreliable.", "Spin–orbit coupling takes the ground state's largest spin moment from 0.24 to 0.13 μB."]}, "run_times": {"this_property": ["HSE06 single point with band energies (18 atoms, 75 k-points, bands at 10 k-points, spin-polarised): 96 s on 16 vCPUs (AMD EPYC).", "PBEsol+U single point (18 atoms, 18 k-points, spin-polarised): 7 s on 4 vCPUs (AMD EPYC).", "HSE06 single point (18 atoms, 75 k-points, spin-polarised): 54 s on 16 vCPUs (AMD EPYC).", "Together these used 40 vCPU-minutes."]}}